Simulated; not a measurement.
{"formula": "TiCr2", "space_group": "P6_3/mmc", "property": "the elastic constants, and the bulk, shear and Young's moduli", "method": {"name": "small strains, starting from the crystal as relaxed in PBEsol", "program": "our DFT code", "run_in": "PBEsol", "as_run": ["Our DFT code strained the relaxed crystal, in PBEsol."], "in_general": "The cell is strained slightly along each independent direction, its atoms are relaxed, and the elastic constants are read from the stresses, in the ground state's own method and magnetic order. The moduli are Hill's means for a dense polycrystal at 0 K. They say how a perfect crystal gives at first, and nothing of when it yields or breaks. Our DFT code, VASP or ABINIT gives the forces and stresses, and our own scripts fit the constants to them. Outside our DFT code they also relax the atoms, and they correct VASP's stress for its cutoff."}, "notes": ["Our DFT code strained the relaxed crystal, in PBEsol."], "structure": {"cell": {"a": 4.826, "c": 7.729}, "sites": [["Ti", "4f", "1/3", "2/3", 0.0605], ["Cr", "2a", 0, 0, 0], ["Cr", "6h", 0.8301, 0.6602, 0.25]], "relaxed_in": "PBEsol", "starting_structure": "a measured one from the Crystallography Open Database"}, "values": {"bulk_modulus_in_GPa": 214, "shear_modulus_in_GPa": 76, "Young's_modulus_in_GPa": 204}, "notes_on_the_results": {"notes": ["Elastic constants in GPa (atoms relaxed under strains of about 2%, x along a and y in the plane of a and b): C₁₁ = 338, C₁₂ = 152, C₁₃ = 159, C₃₃ = 313, C₄₄ = 60.3.", "A polycrystal, by Hill's mean: bulk modulus 214 GPa, shear modulus 75.9 GPa, Young's modulus 204 GPa, Poisson's ratio 0.34."]}, "run_times": {"this_calculation": ["Our DFT code, PBEsol relaxation in a fixed cell for the elastic constants, 4 runs (12 atoms, 1,764 k-points): from 21 s (3 steps) to 2.3 min (4 steps) on 16 vCPUs, summing to 4.1 min."]}}